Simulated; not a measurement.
{"fragment": "SiH3CH3", "formula": "SiCH6", "face": "C49-TiSi₂(021)", "about": "Part of a network of reactions for the thermal atomic layer deposition of TiSi2 on itself. The slab was cut from the crystal at rev-vdW-DF2's lattice (a = 3.537, b = 13.585, c = 3.572 Å), and is 8.6 Å thick, with its lowest 56% of atoms held and Si outermost. In rev-vdW-DF2 it had the lowest surface energy, by only 0.1%, of 34 endings of 9 low-index faces that aren't polar, each in its smallest cell, at chemical potentials midway between those of the film's equilibria with its two neighbouring solids. In rev-vdW-DF2's tests of this slab with Cl, CO and an adatom, a finer k-mesh than the energies' moved an energy of adsorption by up to 0.010 eV (0.7%), a wider cell (where the site was the same) by 0.01 eV (0.8%), and more held layers by 0.04 eV (3.3%), where the percentages are of those energies' mean size. By rev-vdW-DF2's static energies this ending would take up more Si even at the film's Si-poor limit, so a lone fragment here binds to a face that would probably be partly covered. The solid TiSi2 of a cycle's reactions is the usual form, against which this one's static energy is -0.015 eV an atom in rev-vdW-DF2. The film is taken to be this form of the crystal, though it may grow in another, or be amorphous.", "method": "Plane-wave PAW DFT. rev-vdW-DF2 made the structures and vibrations, from starts that learned potentials proposed, and r²SCAN+rVV10, optB88-vdW and RPBE are single points on those structures. optB88-vdW is close kin to rev-vdW-DF2, so their agreement shows little, and RPBE has no dispersion, so it binds large fragments too weakly. A star marks what is adsorbed. Each fragment is alone in its cell on a clean face, where a film that grows is crowded and rough. Energies are electronic, with no zero-point energy unless they say so. The slab is Ti30Si60, with its lowest 50 atoms held, in a cell of 1.36 nm² by 27.5 Å, with a dipole correction. Its k-mesh is 2×2 shifted for structures and 3×3 for energies, which are extrapolated from a Gaussian smearing of 0.2 eV. Each energy had a search for lower electronic states. rev-vdW-DF2's also tested for a magnet, and the other methods have spin only where it found one. Free molecules and solids were relaxed in rev-vdW-DF2 too, in cells and meshes of their own, and each method has one cutoff for them and the slab. Atoms count as bonded within 1.22 times the sum of their covalent radii plus 0.1 Å, and hollows of different stacking aren't told apart. Wavenumbers are with the slab held still, so by the reduced mass the stretch of a bond to one of its atoms is too low, by up to about half where that atom is much the lighter.", "search": "The learned potential PET-MAD relaxed 40 starts, which were made by bringing the free molecule down onto the face, so a form that lies behind a barrier isn't among them. It then tried 16 changes to the lowest. Another learned potential relaxed 96 more starts. DFT relaxed 5 of the proposed structures.", "known_errors": ["Against 9 binding energies of H, O and small molecules on Ru, Rh and Ir, derived from measurements, the mean absolute error was 0.33 eV (29% of the mean size) in rev-vdW-DF2, 0.49 (43%) in r²SCAN+rVV10, 0.33 (29%) in optB88-vdW and 0.29 (25%) in RPBE. In rev-vdW-DF2, all of them were too strong. RPBE's error is mostly that of NH₃ and two alkanes, which it binds too weakly or not at all. In rev-vdW-DF2, 7 differences between them of over 0.2 eV (0.61 on average) were 25% off, and 100% had the right sign. So rev-vdW-DF2 missed our pass mark (0.2 eV and 25%, with differences under 50% off and 85% right in sign). Trends between faces are barely tested. No measured case had a halogen, a precursor or a large ligand, or was on Mo or a compound.", "A random 75 early fragments were searched again, about three times as hard and from another seed. In rev-vdW-DF2 that found a state over 0.1 eV lower (3% of a mean formation energy) in 6 of them, by at most 0.8 eV. The larger ones among them had had about 50 to 65 starts on PET-MAD, where later ones have 112."], "adsorption_energy_eV": {"reaction": "SiH3CH3(g) → SiH3CH3*", "rev-vdW-DF2": -0.33, "r²SCAN+rVV10": -0.33, "optB88-vdW": -0.35, "RPBE": 0.3, "range": "0.65 eV, 198% of their mean size (0.02 eV without RPBE)", "signs": "differ, but only by RPBE's"}, "formation_energy_eV": {"reaction": "CH4(g) + SiH4(g) → SiH3CH3* + H2(g)", "rev-vdW-DF2": -0.09, "r²SCAN+rVV10": -0.07, "optB88-vdW": -0.11, "RPBE": 0.62, "range": "0.73 eV, 328% of their mean size (0.04 eV without RPBE)", "signs": "differ, but only by RPBE's"}, "desorption": {"about": "Whole, by detailed balance with an ideal gas, assuming that every collision sticks with no barrier, on 15 sites a nm². It may react sooner. The adsorbate's atoms vibrate harmonically on a rigid slab, with imaginary modes and those under 50 cm⁻¹ raised to that, which understates the entropy of what is loosely bound.", "°C": [200, 300, 400], "rev-vdW-DF2_zero_point_change_on_adsorbing_eV": 0.02, "free_energy_of_adsorption_at_10_Pa_eV": {"rev-vdW-DF2": [0.79, 1.01, 1.23], "r²SCAN+rVV10": [0.79, 1.01, 1.23], "optB88-vdW": [0.77, 0.99, 1.21]}, "log10_rate_constant_per_s": {"rev-vdW-DF2": [12.5, 12.9, 13.2], "r²SCAN+rVV10": [12.5, 13.0, 13.2], "optB88-vdW": [12.3, 12.8, 13.1], "range": [0.2, 0.2, 0.1]}, "unbound_at_this_structure_or_too_weakly_bound_for_a_rate_in": ["RPBE"]}, "in_rev-vdW-DF2": {"bonded": "H to 1 Ti", "bonds_to_the_slab_Å": {"H8–Ti(s)": [1.95]}, "own_bonds_Å": {"C1–H2": 1.1, "C1–H3": 1.1, "C1–H4": 1.1, "C1–Si5": 1.87, "Si5–H6": 1.49, "Si5–H7": 1.5, "Si5–H8": 1.53}, "bader_charge_e": -0.04, "bader_charges_e": {"C1": -0.73, "H2": 0.03, "H3": 0.03, "H4": 0.02, "Si5": 2.63, "H6": -0.66, "H7": -0.65, "H8": -0.7}, "work_function_eV": {"clean": 4.95, "with_it": 4.55}, "d_band_centre_of_the_bonded_atoms_when_clean_eV": 1.01, "largest_move_of_a_slab_atom_Å": 0.15, "wavenumbers_cm-1": "40 47 82 97 129 146 405 483 543 682 758 813 847 886 929 1240 1396 1403 1997 2126 2183 2948 3022 3029", "structure_Å": "C1 0.00 0.00 3.09; H2 -0.43 -0.84 2.53; H3 1.09 -0.14 3.13; H4 -0.39 -0.02 4.11; Si5 -0.42 1.64 2.29; H6 -1.87 1.87 2.07; H7 0.17 2.78 3.07; H8 0.41 1.74 1.00; Ti(s) 0.23 1.89 -0.93"}, "run_times": ["a search for a fragment's poses with the learned potential PET-MAD (98 atoms): 295 s on 16 vCPUs (AMD EPYC).", "relaxations with a learned potential, and not DFT (98 atoms): 8 s on one shared H100.", "rev-vdW-DF2 relaxation of a slab, 6 runs (90 to 98 atoms): 52 to 222 s each on 16 vCPUs (AMD EPYC, Intel Xeon).", "rev-vdW-DF2 single point on a slab, with a search for lower electronic states, 3 runs (90 to 98 atoms): 22 to 629 s each on 16 vCPUs (AMD EPYC, Intel Xeon).", "r²SCAN+rVV10 single point on a slab, with a search for lower electronic states, 2 runs (90 to 98 atoms): 124 to 320 s each on 16 vCPUs (AMD EPYC).", "optB88-vdW single point on a slab, with a search for lower electronic states, 2 runs (90 to 98 atoms): 68 to 87 s each on 16 vCPUs (AMD EPYC, Intel Xeon).", "RPBE single point on a slab, with a search for lower electronic states, 2 runs (90 to 98 atoms): 38 to 159 s each on 16 vCPUs (AMD EPYC, Intel Xeon).", "rev-vdW-DF2 force constants of an adsorbate by finite differences in the DFT code, 2 runs (98 atoms): 704 to 1,138 s each on 16 vCPUs (Intel Xeon)."]}